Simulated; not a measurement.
{"formula": "MgMn2S4", "space_group": "P2/m", "property": "band gap", "method": {"name": "HSE06, without phonons or spin–orbit coupling", "program": "dft", "known_error": "In our tests on 44 magnetic insulators of 3d metals, HSE06 missed the measured gap, mostly an edge of absorption, by 0.7 eV on average, and was usually too wide."}, "notes": ["Whether the gap is direct is judged in the zone of the magnetic cell, which is twice as large as the crystal's primitive cell and folds its bands.", "The remaining notes are on the crystal's structure and ground state.", "r²SCAN can choose the wrong magnetic order, or give one to a crystal that really has none."], "caution": "The crystal's structure or ground state is in some doubt; see the notes after the results.", "structure": {"cell": {"a": 6.032, "b": 3.404, "c": 6.355, "beta": 91.74}, "sites": [["Mg", "1a", 0, 0, 0], ["Mn", "1d", 0.5, 0, 0], ["Mn", "1f", 0, 0.5, 0.5], ["S", "2m", 0.205, 0, 0.6659], ["S", "2n", 0.2886, 0.5, 0.1598]], "relaxed_in": "r²SCAN", "starting_structure": "a calculated one from the Materials Project"}, "values": {"band_gap_eV": 1.16, "gap_type": "indirect", "least_direct_gap_eV": 1.47}, "ground_state": {"method": "r²SCAN", "program": "dft", "energy_above_hull_meV_per_atom": 77, "band_gap_eV": 0.8, "magnetic_order": "antiferromagnetic"}, "notes_on_the_results": {"notes": ["The remaining notes are on the crystal's structure and ground state.", "Another structure of this formula, one from the Materials Project in space group Imma, lies 35 meV per atom below the crystal.", "In its magnetic order, a distortion shifts atoms by up to 0.01 Å, which is averaged out in the structure that is given."]}, "run_times": {"this_property": ["HSE06 single point with band energies, 2 runs (14 atoms, 3×3×3 k-mesh, bands at 9 k-points, spin-polarised): 36 to 42 s each on 16 vCPUs (AMD EPYC).", "PBEsol+U single point, 2 runs (14 atoms, 16 k-points, spin-polarised): 8 to 9 s each on 4 vCPUs (AMD EPYC).", "PBEsol+U search for the lowest filling of the orbitals (14 atoms, 16 k-points, spin-polarised, light settings): 7 s on 4 vCPUs (AMD EPYC).", "Together these used 22 vCPU-minutes."]}}